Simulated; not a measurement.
{"formula": "AgAu4Zn2Al", "space_group": "R-3m", "property": "plasma frequency and Fermi velocity", "method": {"name": "r²SCAN", "program": "The DFT code and BoltzTraP2 26.3.1", "known_error": "In our tests on 28 metals, its plasma frequencies missed the measured ones by 13% in the median and were mostly too high, most of all in the magnets Fe and FeSn, at 1.7 and 2.6 times the measured."}, "notes": ["BoltzTraP2 interpolated the bands from 1248 irreducible k-points. The sums over the Fermi surface are at 300 K, without spin–orbit coupling. The plasma frequency is Drude's, unscreened. All electrons are taken to have one mean free path λ, which isn't calculated. Correlations that make electrons heavier are left out."], "values": {"plasma_frequency_eV": 8.42, "rms_fermi_velocity_1e5_m_per_s": 13.7, "resistivity_times_mean_free_path_1e-16_ohm_m2": 9.69, "lowest_plasma_frequency_eV": 7.79, "highest_plasma_frequency_eV": 8.72, "resistivity_times_mean_free_path_along_best_axis_1e-16_ohm_m2": 9.1, "resistivity_times_mean_free_path_along_worst_axis_1e-16_ohm_m2": 11.1}, "structure": {"cell": {"a": 4.497, "c": 22.266}, "sites": [["Ag", "3a", 0, 0, 0], ["Au", "6c", 0, 0, 0.1322], ["Au", "6c", 0, 0, 0.3839], ["Zn", "6c", 0, 0, 0.2577], ["Al", "3b", 0, 0, 0.5]], "relaxed_in": "r²SCAN", "starting_structure": "a calculated one from the Alexandria database"}, "ground_state": {"method": "r²SCAN", "program": "dft", "energy_above_hull_meV_per_atom": 22, "magnetic_order": "none"}, "notes_on_the_results": {"notes": ["The plasma frequency is 8.72 eV in the ab plane and 7.79 along c, with a root mean square of 8.42. On their own k-mesh, these sums have 0.23 states per eV and atom at the Fermi level.", "The resistivity times λ is 9.10 × 10⁻¹⁶ Ω m² in the ab plane and 11.1 along c, with a harmonic mean of 9.69."]}, "run_times": {"this_property": ["r²SCAN single point with band energies, 2 runs (8 atoms, 392 k-points): 15 s (bands at 88 k-points) and 21 s (bands at 169 k-points) on 4 vCPUs (AMD EPYC).", "r²SCAN single point with band energies, 5 runs (8 atoms, 392 k-points): from 11 s (bands at 512 k-points) to 22 s (bands at 1,248 k-points) on 16 vCPUs (AMD EPYC), summing to 70 s.", "BoltzTraP2, band interpolation and Boltzmann transport, 4 runs (8 atoms, 5 bands): from 10 s (88 irreducible k-points) to 28 s (1,248 irreducible k-points) on 4 vCPUs (Intel Xeon), summing to 62 s.", "Together these used 25 vCPU-minutes."]}}